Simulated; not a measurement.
{"material": "amorphous Sb₂₂Ge₈S₇₀", "nominal_atomic_percent": {"Ge": 8.0, "S": 70.0, "Sb": 22.0}, "how_its_cells_were_made": "A learned potential (a NEP) cooled 6 melts of about 100 atoms (starting temperature 1200 K) at 0.7 K/ps, under 0.3 GPa, and another, PET-MAD, annealed them. VASP, in r²SCAN+rVV10 without spin, then relaxed each glass's atoms and volume at 0 K. The melts were cooled under a load, which was chosen to bring six trial glasses near their measured densities. So fast a quench leaves more disorder than a real glass has, and the composition may really crystallise or unmix.", "cell": "Number 5 of 6. One cell's values scatter about the glass's.", "atoms_in_the_cell": {"Ge": 8, "S": 70, "Sb": 22}, "structure": {"method": "A learned potential's quench, last relaxed in r²SCAN+rVV10 by our DFT code.", "cubic_cell_side_angstrom": 13.991, "positions_angstrom": {"Ge": [[9.0, 5.62, 3.33], [12.38, 1.62, 3.84], [4.2, 9.15, 0.54], [5.15, 9.86, 7.69], [8.89, 4.92, 9.9], [2.87, 6.0, 5.52], [2.6, 4.53, 10.78], [2.01, 6.92, 2.5]], "S": [[10.91, 0.91, 5.33], [9.99, 4.91, 5.18], [6.83, 4.62, 9.29], [1.3, 4.49, 12.59], [2.72, 7.89, 4.37], [13.4, 11.52, 13.06], [2.21, 10.59, 6.52], [4.25, 1.29, 6.77], [11.62, 8.76, 13.3], [1.19, 4.45, 9.06], [12.29, 5.37, 13.67], [3.87, 6.44, 10.73], [5.61, 8.97, 5.74], [2.77, 7.72, 11.92], [0.02, 2.24, 5.23], [1.42, 0.1, 13.39], [8.32, 7.67, 11.37], [7.72, 1.38, 8.4], [9.16, 4.2, 12.04], [5.72, 9.23, 12.82], [2.93, 9.6, 8.14], [1.85, 4.67, 2.75], [6.58, 6.45, 13.85], [9.59, 1.79, 9.19], [13.01, 0.07, 2.32], [9.62, 7.05, 9.91], [11.81, 3.23, 2.44], [13.3, 10.88, 0.91], [10.75, 6.68, 2.39], [13.0, 6.91, 10.6], [9.31, 10.17, 1.6], [10.66, 12.93, 13.4], [13.32, 12.81, 6.66], [5.15, 12.81, 4.46], [7.23, 12.52, 13.75], [1.88, 11.72, 3.49], [11.38, 10.06, 8.16], [2.18, 13.56, 8.89], [8.31, 3.99, 1.96], [3.65, 6.99, 0.98], [3.41, 4.36, 4.07], [6.18, 8.5, 9.06], [7.22, 6.86, 3.6], [4.02, 2.9, 10.49], [2.55, 0.89, 3.21], [7.67, 1.48, 5.1], [10.26, 3.67, 8.6], [4.85, 10.02, 2.48], [10.57, 8.68, 6.85], [12.22, 10.04, 11.88], [8.54, 11.57, 8.97], [6.77, 1.59, 12.01], [9.41, 13.59, 2.65], [6.3, 0.94, 1.68], [4.44, 3.49, 0.06], [13.78, 6.92, 6.82], [13.96, 7.64, 2.07], [1.64, 13.55, 4.4], [2.37, 10.23, 13.89], [10.32, 11.79, 7.95], [12.91, 13.23, 10.43], [11.9, 11.06, 4.03], [12.53, 1.85, 12.9], [7.92, 0.24, 6.71], [5.01, 10.77, 11.66], [8.58, 12.79, 10.6], [5.41, 12.05, 7.89], [8.4, 11.1, 5.07], [4.17, 5.84, 7.28], [0.78, 5.32, 6.03]], "Sb": [[12.09, 5.28, 3.9], [4.91, 1.16, 13.6], [2.63, 10.18, 11.39], [0.29, 12.0, 8.75], [9.04, 11.3, 12.55], [9.0, 6.3, 13.36], [0.33, 1.02, 11.37], [5.94, 3.96, 11.78], [7.69, 11.68, 2.82], [6.41, 7.03, 7.05], [11.11, 11.89, 1.81], [13.03, 4.53, 11.47], [5.22, 1.36, 4.53], [3.99, 12.4, 2.29], [10.11, 9.44, 4.48], [12.67, 1.14, 7.03], [0.17, 1.74, 0.77], [8.48, 0.55, 0.39], [13.72, 7.35, 13.52], [3.39, 12.96, 6.78], [6.09, 5.17, 1.9], [0.91, 6.9, 9.06]]}}, "density": {"method": "The volume that VASP's r²SCAN+rVV10 gave after the learned potential's quench.", "known_error": "It was about 4% under the measured density in 32 chalcogenide glasses and films.", "g_per_cm3": 3.34}, "thermal_conductivity": {"method": "Calculated by the harmonic theory of Allen and Feldman, in r²SCAN+rVV10 without spin, by our plane-wave PAW DFT code. That relaxed the cell's atoms again at its volume, to 0.003 eV/Å, and found its force constants by perturbation theory, at 300 eV and Γ. They were interpolated to 4×4×4 wavevectors, with the long-ranged forces of the Born charges. A mode's diffusivity sums its couplings to the others by the heat flux, and we gave that sum's delta function a Gaussian's standard deviation of 0.55 meV, which is four spacings of the lower half of the modes. The modes have Bose–Einstein statistics, and the structure is frozen at every temperature. Anharmonicity, the long free paths of sound waves, any electrons' heat and a film's interfaces are left out.", "known_error": "It usually reads low, and it failed its check on changes. For about 35 chalcogenide glasses and films at room temperature, it gave a median of about 0.75 of the measured value, and 0.6 to 1.15 for eight in ten. Most bulk selenides read about 0.7, as did Ge₂Sb₂Te₅, the best-measured film, while one laboratory's films and two Te-rich glasses mostly read high. It followed the changes among bulk Ge–Ga–Se glasses, but among like tellurides it did worse than assuming none. Other temperatures are unchecked, and many such glasses soften or crystallise below 600 K.", "at_300_k_w_per_m_k": 0.16, "along_x_y_and_z_at_300_k_w_per_m_k": [0.153, 0.131, 0.198], "by_temperature_w_per_m_k": {"100 K": 0.133, "150 K": 0.147, "200 K": 0.154, "250 K": 0.158, "300 K": 0.16, "400 K": 0.163, "500 K": 0.164, "600 K": 0.165}}, "dielectric_response": {"method": "Perturbation theory in r²SCAN+rVV10 by our DFT code, on one shifted k-point, with the ions' part from the harmonic modes at Γ. One soft mode can dominate that part in a cell.", "known_error": "These weren't checked against measurements, and defect levels in a quenched cell's gap can inflate them. In 99 chalcogenide cells the electronic constant was a median 6% above that of a method in VASP, and the static one 9%. In this cell, the program warned that the k-points may be too few for this response.", "electronic_dielectric_constant": 6.76, "static_dielectric_constant": 15.5, "mean_born_charges_e": {"Ge": 2.57, "S": -1.19, "Sb": 2.86}}, "run_times": ["r²SCAN+rVV10 relaxation, perturbation theory with a field and Allen–Feldman sums in our DFT code (100 atoms): 653 s on 16 vCPUs (AMD EPYC)."]}